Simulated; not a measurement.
{"formula": "BaSbO2Cl", "space_group": "Cmcm", "property": "point defect", "of": {"defect": "N on O's site"}, "method": {"name": "r²SCAN supercell at one k-point, searched from several starting structures in PBEsol, corrected for its size, and set against HSE06's band edges", "program": "VASP 6.6.1, with our DFT code for the band edges and the permittivity, and pydefect 0.10.1 for the correction", "known_error": "Twenty-four acceptors' levels were 0.26 eV from measured ones on average, and mostly too deep, and localised holes were up to 0.8 eV too deep; formation energies were 0.5 eV off for Schottky and Frenkel pairs, nearly all in halides, and a like calculation of neutral oxygen vacancies was 0.8 eV off."}, "notes": ["Charges from +1 to −1 were calculated, in a supercell of 60 atoms whose images lie 11.1 Å apart. There, at one mean-value k-point, away from Γ, VASP relaxed nine defect structures with PBEsol, and then, with r²SCAN, the best at each charge that the defect held. A relaxation stops, often at its first step in the second functional, once it is predicted to gain under 4 meV more in the first or 8 meV in the second, and that gain is counted. One that runs out of steps may have up to 50 meV left. The size correction (after Kumagai and Oba) uses a static permittivity of 9.1 to 12.3 by axis.", "Cl₂, N₂ and O₂ are taken as no richer than at 1000 K and 1 bar, and all else is at 0 K.", "The remaining notes are on the crystal's structure and ground state.", "The gap in r²SCAN is typically 20 to 30% too narrow, by our tests."], "caution": "Some of these results are doubtful; see the notes after them.", "values": {"host_band_gap_eV": 3.98, "stable_charges": [0, -1], "further_charges_may_be_stable": true, "transition_levels": [{"charges": "0/-1", "above_valence_band_eV": 1.57, "below_conduction_band_eV": 2.41, "kind": "hole localised at the defect"}], "formation_energy_with_fermi_level_at_valence_band_top_eV": {"0": 2.75, "-1": 4.32}, "formation_energy_with_fermi_level_in_mid_gap_eV": 2.33, "growth_for_these_energies": {"favours_the_defect": "most", "chemical_potentials_from_elements_at_0_K_eV": {"N": -1.03, "O": -2.62}, "in_equilibrium_with": ["N₂ gas at 1000 K and 1 bar", "elemental Sb", "solid Ba₃SbO₃Cl₃ (structure by analogy)"]}, "unpaired_electrons": {"0": 1, "-1": 0}}, "structure": {"cell": {"a": 5.88, "b": 12.924, "c": 5.544}, "sites": [["Ba", "4c", 0, 0.1278, 0.25], ["Sb", "4c", 0, 0.4311, 0.25], ["O", "8e", 0.2837, 0, 0], ["Cl", "4c", 0, 0.7518, 0.25]], "relaxed_in": "r²SCAN", "starting_structure": "a measured one from the Crystallography Open Database"}, "ground_state": {"method": "r²SCAN", "program": "our DFT code", "energy_above_hull_meV_per_atom": 0, "magnetic_order": "none"}, "notes_on_the_results": {"notes": ["Aligned by the mean electrostatic potential, HSE06's valence-band top lies 0.44 eV below r²SCAN's, and its conduction-band bottom 0.23 eV above r²SCAN's, whose gap is 3.31 eV with the supercell's settings. These values leave out spin–orbit coupling, which narrows the ground state's gap by 0.02 eV. Unless it is said below, a deep level stays put while those edges move, so its depth changes by that edge's shift.", "At the level (0/−1) the hole is localised on and around one N (one with 2 Ba and 2 Sb neighbours). Its energy is taken from the orbital that it empties, in the distorted cell with that orbital filled, since r²SCAN would spread it out, and moves with the valence-band top from r²SCAN to HSE06. In our tests holes that spread this far over their neighbours came out 0.2 to 0.3 eV too deep in a cell of the usual size. It isn't known whether the defect can turn positive, since no starting structure put a second hole into the first one's distortion.", "At a charge of −1, it has 2 Sb at 2.03 Å and 2 Ba at 2.69 Å, where O had 2 Sb at 2.08 Å and 2 Ba at 2.73 Å. At a charge of 0 the defect has the localised hole. 31% of its orbital is on one N, with 31% in all on two Sb and 15% in all on two O nearby. The N's 2 bonds to Sb, of 2.03 Å, hardly change, and its 2 bonds to Ba, of 2.69 Å, lengthen by 0.07 Å.", "The following capture's numbers are only for information, and aren't settled, since the carrier is loosely trapped, and in GaN such a one's emission came out 0.8 eV too low. At a charge of 0 the defect can capture an electron from the conduction-band bottom, which frees 2.41 eV. The atoms then move, by 2.9 amu^½ Å in mass-weighted distance, and give 0.68 eV to phonons, so the emission peaks at 1.73 eV. Of that relaxation, 0.30 eV is the correction for the cell's size, mostly for the ions' polarisation beyond it. The motion and its forces are only those within the cell. By the forces that set off that motion, the phonons' mean energy is 47 meV, and so the Huang–Rhys factor is 15. That makes the band 0.42 eV wide at half its height in the cold, and 0.50 eV at 300 K. The two states' parabolas cross 1.1 eV up, which is the classical barrier to capture without light. Any error in HSE06's gap passes into these energies.", "These further numbers aren't settled. A state at a charge of +1 isn't counted, since this method can't put a further, loosely held hole on the same footing as the trapped first one. If it is counted, then by r²SCAN's own states, at +1, 0 and −1, without the trapped one, (+1/0) lies 0.42 eV above the valence-band top.", "By this method a hole also traps itself in the perfect crystal, by 0.46 eV, so no more than the rest of its depth binds it to the defect.", "Only the nearest neighbours are listed, so longer bonds may be left out. HSE06 often makes so wide a gap too narrow, by a few tenths of an eV or, in the widest, by over 2 eV, so levels may lie further from one edge or both than is given, and one just inside the true gap may be missed. The edges' error also passes into the formation energies of charged states, and of those with a shallow or localised carrier."]}, "run_times": {"this_property": ["Our DFT code, r²SCAN single point (10 atoms, 48 k-points): 7 s on 4 vCPUs (AMD EPYC).", "Our DFT code, HSE06 single point with band energies (10 atoms, 36 k-points, bands at 3 k-points): 43 s on 16 vCPUs (AMD EPYC).", "Our DFT code, r²SCAN single point with band energies (10 atoms, 90 k-points, bands at 4 k-points): 10 s on 4 vCPUs (AMD EPYC).", "Our DFT code, r²SCAN DFPT Γ-point phonons, permittivity and Born charges with their ground state (10 atoms, 48 k-points, further k-points of its own for the field's response): 26 s on 16 vCPUs (AMD EPYC).", "pydefect, finite-size charge corrections, 13 runs: 2 to 3 s each on 4 vCPUs, summing to 30 s.", "Its runs, timed or not, include those on the perfect crystal, and any on an element, but not those behind its hull of competing phases."]}}